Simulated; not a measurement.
{"series": "Core levels of the products of the adsorption of chlorinating gases on bare monoclinic HfO₂(-111)", "what_changes": "the gas", "about": "These values are gathered from the members' own records, and the series may have further members that aren't given here. A pair of members is compared in the methods that have both. The methods disagree on it if two put it in opposite orders, each by more than any stated margin, and it's otherwise too close to tell if one is within that margin. Signs are counted likewise. A percentage is null where the mean size is within the margin. Agreement between methods doesn't show that they're right.", "quantities": [{"quantity": "Cl 2p3/2 binding energy from the clean face's vacuum level, in eV", "methods_and_checks": ["Plane-wave PAW DFT in VASP 6.6.1, as the difference of total energies with and without a core hole, corrected on a surface for the hole's periodic images. Each functional takes the same structure, which r²SCAN+rVV10 in our DFT code relaxed, mostly from a learned potential's proposal. Each element's binding energies are tied to one measured line, so the functionals' agreement on their size shows little, and it's their changes between members that test them. The runs have a frozen core, and on our test molecules r²SCAN's 2p shifts of Al, Si, P and S were on average 6 to 7% larger than all-electron PySCF's, by up to 0.6 eV, and some metals' were off by as large a share or more. A small shift whose initial- and final-state parts nearly cancel can be off by a larger one. A member with unlike atoms of an element gives the sort that its note names. Unless the quantity names an element, that atom can be of another element from one member to the next, as the one that binds comes first. Outside metals each face has its own zero, its vacuum level, so a change of binding energy between faces includes that of their potentials, and spectra wouldn't show it as it stands. Members can differ in their site and coverage, and their own records have the known errors."], "members": [{"member": "HCl", "note": "2p3/2 of Cl, bonded to Hf of the surface; its sort is unchecked against measurements", "r²SCAN": 203.41, "HSE06": 203.4, "PBEsol": 203.47}, {"member": "Cl2", "note": "2p3/2 of Cl, bonded to 2 Hf of the surface; its sort is unchecked against measurements", "r²SCAN": 203.45, "HSE06": 203.44, "PBEsol": 203.51}, {"member": "SOCl2", "note": "2p3/2 of Cl, bonded to 2 Hf of the surface; its sort is unchecked against measurements", "r²SCAN": 203.58, "HSE06": 203.58, "PBEsol": 203.66}], "agreement": {"margin": 0.1, "all methods": {"on_each_member's_sign": {"agree": 3, "disagree": 0}, "on_each_pair's_order": {"agree": 2, "disagree": 0, "too_close_to_tell": 1}}, "HSE06 against r²SCAN": {"on_each_member's_sign": {"agree": 3, "disagree": 0}, "on_each_pair's_order": {"agree": 2, "disagree": 0, "too_close_to_tell": 1}, "mean_difference": -0.00667, "mean_absolute_difference_as_percent_of_the_mean_size": 0.0, "mean_absolute_difference_in_changes_between_members_as_percent_of_their_mean_size": 5.9}, "PBEsol against r²SCAN": {"on_each_member's_sign": {"agree": 3, "disagree": 0}, "on_each_pair's_order": {"agree": 2, "disagree": 0, "too_close_to_tell": 1}, "mean_difference": 0.0667, "mean_absolute_difference_as_percent_of_the_mean_size": 0.0, "mean_absolute_difference_in_changes_between_members_as_percent_of_their_mean_size": 11.8}}}, {"quantity": "shift of the named atom's line from the free molecule's, in eV", "methods_and_checks": ["Plane-wave PAW DFT in VASP 6.6.1, as the difference of total energies with and without a core hole, corrected on a surface for the hole's periodic images. Each functional takes the same structure, which r²SCAN+rVV10 in our DFT code relaxed, mostly from a learned potential's proposal. Each element's binding energies are tied to one measured line, so the functionals' agreement on their size shows little, and it's their changes between members that test them. The runs have a frozen core, and on our test molecules r²SCAN's 2p shifts of Al, Si, P and S were on average 6 to 7% larger than all-electron PySCF's, by up to 0.6 eV, and some metals' were off by as large a share or more. A small shift whose initial- and final-state parts nearly cancel can be off by a larger one. A member with unlike atoms of an element gives the sort that its note names. Unless the quantity names an element, that atom can be of another element from one member to the next, as the one that binds comes first. Outside metals each face has its own zero, its vacuum level, so a change of binding energy between faces includes that of their potentials, and spectra wouldn't show it as it stands. Members can differ in their site and coverage, and their own records have the known errors."], "members": [{"member": "HCl", "note": "2p3/2 of Cl, bonded to Hf of the surface; counted from free HCl's Cl bonded to H; its sort is unchecked against measurements", "r²SCAN": -3.98, "HSE06": -3.99, "PBEsol": -3.92}, {"member": "Cl2", "note": "2p3/2 of Cl, bonded to 2 Hf of the surface; counted from free Cl2's Cl bonded to Cl; its sort is unchecked against measurements", "r²SCAN": -4.47, "HSE06": -4.45, "PBEsol": -4.4}, {"member": "SOCl2", "note": "2p3/2 of Cl, bonded to 2 Hf of the surface; counted from free SOCl2's Cl bonded to S; its sort is unchecked against measurements", "r²SCAN": -2.84, "HSE06": -2.87, "PBEsol": -2.77}], "agreement": {"margin": 0.1, "all methods": {"on_each_member's_sign": {"agree": 3, "disagree": 0}, "on_each_pair's_order": {"agree": 3, "disagree": 0}}, "HSE06 against r²SCAN": {"on_each_member's_sign": {"agree": 3, "disagree": 0}, "on_each_pair's_order": {"agree": 3, "disagree": 0}, "mean_difference": -0.00667, "mean_absolute_difference_as_percent_of_the_mean_size": 0.5, "mean_absolute_difference_in_changes_between_members_as_percent_of_their_mean_size": 3.1}, "PBEsol against r²SCAN": {"on_each_member's_sign": {"agree": 3, "disagree": 0}, "on_each_pair's_order": {"agree": 3, "disagree": 0}, "mean_difference": 0.0667, "mean_absolute_difference_as_percent_of_the_mean_size": 1.8, "mean_absolute_difference_in_changes_between_members_as_percent_of_their_mean_size": 0.6}}}, {"quantity": "shift from the substrate's own line, of a surface atom that the species has changed, in eV", "methods_and_checks": ["Plane-wave PAW DFT in VASP 6.6.1, as the difference of total energies with and without a core hole, corrected on a surface for the hole's periodic images. Each functional takes the same structure, which r²SCAN+rVV10 in our DFT code relaxed, mostly from a learned potential's proposal. Each element's binding energies are tied to one measured line, so the functionals' agreement on their size shows little, and it's their changes between members that test them. The runs have a frozen core, and on our test molecules r²SCAN's 2p shifts of Al, Si, P and S were on average 6 to 7% larger than all-electron PySCF's, by up to 0.6 eV, and some metals' were off by as large a share or more. A small shift whose initial- and final-state parts nearly cancel can be off by a larger one. A member with unlike atoms of an element gives the sort that its note names. Unless the quantity names an element, that atom can be of another element from one member to the next, as the one that binds comes first. Outside metals each face has its own zero, its vacuum level, so a change of binding energy between faces includes that of their potentials, and spectra wouldn't show it as it stands. Members can differ in their site and coverage, and their own records have the known errors."], "members": [{"member": "HCl", "note": "4f7/2 of surface Hf bonded to 6 O, and to Cl of the species; its sort is unchecked against measurements", "r²SCAN": 0.11, "HSE06": 0.12, "PBEsol": 0.1}, {"member": "Cl2", "note": "4f7/2 of surface Hf bonded to 6 O, and to Cl of the species; its sort is unchecked against measurements", "r²SCAN": 0.15, "HSE06": 0.15, "PBEsol": 0.14}, {"member": "SOCl2", "note": "4f7/2 of surface Hf bonded to 6 O, and to O of the species; its sort is unchecked against measurements", "r²SCAN": 0.24, "HSE06": 0.26, "PBEsol": 0.23}], "agreement": {"margin": 0.1, "all methods": {"on_each_member's_sign": {"agree": 2, "disagree": 0, "too_close_to_tell": 1}, "on_each_pair's_order": {"agree": 1, "disagree": 0, "too_close_to_tell": 2}}, "HSE06 against r²SCAN": {"on_each_member's_sign": {"agree": 3, "disagree": 0}, "on_each_pair's_order": {"agree": 1, "disagree": 0, "too_close_to_tell": 2}, "mean_difference": 0.01, "mean_absolute_difference_as_percent_of_the_mean_size": 6.0, "mean_absolute_difference_in_changes_between_members_as_percent_of_their_mean_size": null}, "PBEsol against r²SCAN": {"on_each_member's_sign": {"agree": 2, "disagree": 0, "too_close_to_tell": 1}, "on_each_pair's_order": {"agree": 1, "disagree": 0, "too_close_to_tell": 2}, "mean_difference": -0.01, "mean_absolute_difference_as_percent_of_the_mean_size": 6.0, "mean_absolute_difference_in_changes_between_members_as_percent_of_their_mean_size": null}}}]}